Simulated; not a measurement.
{"formula": "Sb2O3", "space_group": "Pccn", "property": "large polarons", "method": {"name": "r²SCAN, by Fröhlich's model and Feynman's solution of it, from the band masses, the Born charges and the vibrations at Γ", "program": "dft", "known_error": "In our tests on six simple semiconductors and halides, the electrons' coupling lay within 20% of the value that follows from measurements in five (listed by Devreese, arXiv:cond-mat/0004497) and was half of it in CuCl (whose measured phonon we took from memory), and holes, edges of d or f bands and compounds of Pb, Bi or Po weren't tested."}, "notes": ["Spin–orbit coupling is left out. Where an edge is made of the levels of Sb, other than s levels, it can change that carrier's mass severalfold, and the other values change with the mass.", "Masses are in electron masses, at the polar phonons' energy from each band edge, and α is the Fröhlich coupling. The model leaves out short-range forces, which can trap a carrier whatever its α.", "The remaining notes are on the crystal's structure and ground state.", "The gap in r²SCAN is typically 20 to 30% too narrow, by our tests."], "caution": "Some of these results are doubtful; see the notes after them.", "values": {"electron_frohlich_coupling": null, "electron_polaron_binding_meV": null, "electron_polaron_mass_m_e": null, "hole_frohlich_coupling": null, "hole_polaron_binding_meV": null, "hole_polaron_mass_m_e": null, "mean_longitudinal_polar_phonon_meV": null}, "structure": {"cell": {"a": 5.029, "b": 12.519, "c": 5.438}, "sites": [["Sb", "8e", 0.0465, 0.1274, 0.1786], ["O", "4c", 0.25, 0.25, 0.0247], ["O", "8e", 0.152, 0.0592, 0.8567]], "relaxed_in": "r²SCAN", "starting_structure": "a measured one from the Crystallography Open Database"}, "ground_state": {"method": "r²SCAN", "program": "dft", "energy_above_hull_meV_per_atom": 0, "magnetic_order": "none"}, "notes_on_the_results": {"notes": ["A polar vibration is so soft that the coupling depends on small errors in the forces. The lowest polar one lies at 9 cm⁻¹, and its kinetic energy is 79% Sb and 21% O. Adding (2.5 meV)² to the square of each vibration's energy changes the coupling by more than our limit of 8%.", "ε∞ is 4.77 and ε₀ is too large to be sure of, and 1/ε∞ − 1/ε₀, as a mean over directions, is 0.197. The longitudinal polar modes that screen most lie between 4 and 88 meV. One mean stands for them only roughly. Of all this, only ε∞ counts as a value.", "Electrons, at Γ: the conductivity mass is 0.54, and α uses ⟨√m⟩² = 0.55, over 2 bands. Summed over the polar modes, α is 4.07, and with a mean phonon of 25 meV the length √(ħ/2mω) is 16.7 Å. The polaron is bound by 109 meV, and its mass is 1.4. The bands' mixing, which is left out, would make the polaron heavier. None of these numbers for the electrons counts as a value, since they rest on that soft vibration.", "Holes, at Γ: the conductivity mass is 1.1, and α uses ⟨√m⟩² = 1.1. Summed over the polar modes, α is 5.80, and with a mean phonon of 25 meV the length √(ħ/2mω) is 11.9 Å. The polaron is bound by 160 meV, and its mass is 6.9. The polaron's binding and mass are unsure, since so strongly coupled a carrier may well trap itself and hop, which a large polaron's model doesn't describe. None of these numbers for the holes counts as a value, since they rest on that soft vibration.", "The lowest vibration at Γ, at 9 cm⁻¹, is too near zero to tell whether the crystal would distort."]}, "run_times": {"this_property": ["r²SCAN DFPT Γ-point phonons, permittivity and Born charges with their ground state (20 atoms, 48 k-points, further k-points of its own for the field's response): 67 s on 16 vCPUs (AMD EPYC).", "r²SCAN DFPT Γ-point phonons with their ground state (20 atoms, 160 k-points): 1.9 min on 16 vCPUs (AMD EPYC).", "r²SCAN single point with band energies (20 atoms, 36 k-points, bands at 56 k-points): 10 s on 16 vCPUs (AMD EPYC).", "Together these used 51 vCPU-minutes."]}}